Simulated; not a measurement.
{"formula": "Cs2H2SiP4O14", "space_group": "P-1", "property": "surface energy and band edges", "of": {"face": "(0 0 1)", "termination": "O, with Cs at 0.10 Å beneath it as cut"}, "method": {"name": "r²SCAN on a slab, with HSE06 for the band edges that are marked so", "program": "dft", "known_error": "In our tests on ten faces, ionisation energies were on average 0.4 eV off in HSE06 and 0.8 in r²SCAN, and up to 1.1 and 1.7 too low (MgO), and seven faces' affinities 0.3 and 0.4 eV off on average, and up to 0.9 and 1.2; the surface energy is untested."}, "notes": ["The cut breaks 15.4 Cs–O (3.00 to 3.39 Å) bonds per nm², for the two new faces together.", "The slab is bare and stoichiometric. A learned potential (PET-OMat) chose its cut and starting positions, from which r²SCAN relaxed it, with its middle held. A reconstruction may have been missed.", "The remaining notes are on the crystal's structure and ground state.", "The gap in r²SCAN is typically 20 to 30% too narrow, by our tests."], "caution": "Some of these results are doubtful; see the notes after them.", "values": {"surface_energy_J_per_m2": 0.21, "ionisation_energy_eV": 6.84, "electron_affinity_eV": 0.8, "ionisation_energy_hse06_eV": 7.71, "electron_affinity_hse06_eV": 0.59, "gap_at_face_eV": 6.04, "tensile_surface_stress_averaged_over_directions_N_per_m": 0.1, "outer_atoms_move_out_from_slab_middle_A": {"O": 0.03}}, "structure": {"cell": {"a": 9.153, "b": 9.254, "c": 9.542, "alpha": 94.78, "beta": 111.03, "gamma": 112.84}, "sites": [["Cs", "2i", 0.2876, 0.2595, 0.4631], ["Cs", "2i", 0.3072, 0.6716, 0.7814], ["H", "2i", 0.0221, 0.753, 0.3706], ["H", "2i", 0.4229, 0.0674, 0.8131], ["Si", "1a", 0, 0, 0], ["Si", "1c", 0, 0.5, 0], ["P", "2i", 0.1909, 0.1223, 0.8007], ["P", "2i", 0.2061, 0.6525, 0.3527], ["P", "2i", 0.2562, 0.8588, 0.1422], ["P", "2i", 0.2601, 0.3557, 0.0635], ["O", "2i", 0.0673, 0.1464, 0.6644], ["O", "2i", 0.0823, 0.6828, 0.4153], ["O", "2i", 0.0973, 0.517, 0.201], ["O", "2i", 0.1051, 0.9942, 0.8757], ["O", "2i", 0.1395, 0.4238, 0.9664], ["O", "2i", 0.1397, 0.9408, 0.1403], ["O", "2i", 0.1501, 0.2029, 0.1003], ["O", "2i", 0.1548, 0.6963, 0.0195], ["O", "2i", 0.3041, 0.8161, 0.3082], ["O", "2i", 0.3121, 0.0781, 0.7482], ["O", "2i", 0.3154, 0.2869, 0.9375], ["O", "2i", 0.3347, 0.6205, 0.4749], ["O", "2i", 0.4224, 0.4698, 0.1988], ["O", "2i", 0.4225, 0.964, 0.1335]], "relaxed_in": "r²SCAN", "starting_structure": "a measured one from the Crystallography Open Database", "slab": {"atoms": 138, "thickness_A": 25.8, "surface_cell": {"a": 9.15, "b": 9.25, "gamma": 112.8}}}, "ground_state": {"method": "r²SCAN", "program": "dft", "energy_above_hull_meV_per_atom": 0, "magnetic_order": "none"}, "notes_on_the_results": {"notes": ["The gap is wider than any in our tests, so the band edges may be off by more than in those.", "Another cut of this face gives 0.21 J/m²."]}, "run_times": {"this_property": ["The learned potential PET-OMat, first guess at the structure, which DFT may not use (46 atoms): 14 s on 4 vCPUs (AMD EPYC).", "The learned potential PET-OMat, screening and relaxations of candidate slabs, 4 runs: from 5.3 min (at most 128 atoms, 1 face) to 25 min (at most 200 atoms, 6 faces) on 16 vCPUs, summing to 46 min.", "r²SCAN relaxation in a fixed cell, 8 runs (4 k-points, cell with vacuum): from 30 s (92 atoms, 8 steps) to 86 s (138 atoms, 10 steps) on 16 vCPUs, summing to 7.0 min.", "r²SCAN single point, 15 runs: from 8 s (46 atoms, 3×3×3 k-mesh) to 95 s (138 atoms, 9 k-points, cell with vacuum) on 16 vCPUs, summing to 9.1 min.", "r²SCAN single point with band energies, 6 runs: from 5 s (46 atoms, 8 k-points, bands at 1 k-point) to 78 s (138 atoms, 9 k-points, bands at 14 k-points, cell with vacuum) on 16 vCPUs, summing to 5.2 min.", "HSE06 single point with band energies (46 atoms, 8 k-points, bands at 1 k-point): 27 s on 32 vCPUs (Intel Xeon).", "HSE06 single point, 4 runs (92 atoms, 4 k-points, cell with vacuum): 61 to 83 s each on 16 vCPUs (AMD EPYC), summing to 4.8 min.", "Together these used 19 vCPU-hours.", "These runs were for 4 cuts of its faces together."]}}